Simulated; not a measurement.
{"formula": "ZrPtAu", "space_group": "Cmcm", "property": "Bader charges", "method": {"name": "r²SCAN, with Bader's analysis of the density", "program": "our DFT code", "known_error": "In our tests on over 100 crystals, our DFT code's and VASP's mean charges of an element differed by 0.01 e in the median, and by about 0.3 e at most, in perchlorates, where our DFT code's match a calculation with all the electrons."}, "notes": ["A Bader charge is not an oxidation state: in a salt it's usually smaller, and in an alloy it also counts how the atoms share the space.", "Our own script averages the atoms' charges, and gives any maximum of the density on a bond between two like atoms of a non-metal or metalloid to those atoms.", "Electrons between the atoms, as in an electride, count as an atom's unless the density has a maximum there.", "The values leave out spin–orbit coupling."], "values": {"mean_charges_e": {"Zr": 1.88, "Pt": -1.14, "Au": -0.75}, "mean_basin_volumes_Å3": {"Zr": 12.5, "Pt": 21.6, "Au": 20.1}}, "structure": {"cell": {"a": 4.985, "b": 8.701, "c": 4.992}, "sites": [["Zr", "4c", 0, 0.2425, 0.25], ["Pt", "4c", 0, 0.9028, 0.25], ["Au", "4c", 0, 0.5762, 0.25]], "relaxed_in": "r²SCAN", "starting_structure": "a calculated one from the Alexandria database"}, "ground_state": {"method": "r²SCAN", "program": "our DFT code", "energy_above_hull_meV_per_atom": 0, "magnetic_order": "none"}, "run_times": {"this_property": ["Our DFT code, r²SCAN single point with Bader charges (6 atoms, 800 k-points): 23 s on 4 vCPUs (AMD EPYC)."]}}